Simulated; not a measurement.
{"formula": "SiC", "space_group": "P3m1", "property": "point defect", "of": {"defect": "B on C's site", "site": ["C", "1b", "1/3", "2/3", 0.3505]}, "method": {"name": "r²SCAN supercell at one k-point, searched from several starting structures in PBEsol, corrected for its size, and set against HSE06's band edges", "program": "VASP 6.6.1, with our DFT code for the band edges and the permittivity, and pydefect 0.10.1 for the correction", "known_error": "Twenty-four acceptors' levels were 0.26 eV from measured ones on average, and mostly too deep; formation energies were 0.5 eV off for Schottky and Frenkel pairs, nearly all in halides, and a like calculation of neutral oxygen vacancies was 0.8 eV off."}, "notes": ["Charges from +1 to −1 were calculated, in a supercell of 120 atoms whose images lie 10.7 Å apart. There, at one mean-value k-point, away from Γ, VASP relaxed eleven defect structures with PBEsol, and then, with r²SCAN, the best at each charge that the defect held. A relaxation stops, often at its first step in the second functional, once it is predicted to gain under 4 meV more in the first or 8 meV in the second, and that gain is counted. One that runs out of steps may have up to 50 meV left. The size correction (after Kumagai and Oba) uses a static permittivity of 9.8 to 10.2 by axis. Of three sites it is on the one that is lowest at a charge of −1, by 0.03 and 0.11 eV in PBEsol. Its other charges were started only there, and on another site its levels may differ. Of the five sites that C has, only three were calculated.", "Each charge's spin was chosen at a k-point that splits degenerate levels, and in PBEsol unless another came close there, so a higher one may be the true one. Only the nearest neighbours are listed, so longer bonds may be left out. HSE06 often makes so wide a gap too narrow, by a few tenths of an eV or, in the widest, by over 2 eV, so levels may lie further from one edge or both than is given, and one just inside the true gap may be missed. The edges' error also passes into the formation energies of charged states, and of those with a shallow or localised carrier.", "The remaining notes are on the crystal's structure and ground state.", "The gap in r²SCAN is typically 20 to 30% too narrow, by our tests."], "caution": "Some of these results are doubtful; see the notes after them.", "structure": {"cell": {"a": 3.078, "c": 12.593}, "sites": [["Si", "1a", 0, 0, 0], ["Si", "1a", 0, 0, 0.4005], ["Si", "1b", "1/3", "2/3", 0.2001], ["Si", "1b", "1/3", "2/3", 0.6005], ["Si", "1c", "2/3", "1/3", 0.8003], ["C", "1a", 0, 0, 0.15], ["C", "1a", 0, 0, 0.5509], ["C", "1b", "1/3", "2/3", 0.3505], ["C", "1b", "1/3", "2/3", 0.7505], ["C", "1c", "2/3", "1/3", 0.9503]], "relaxed_in": "r²SCAN", "starting_structure": "a calculated one from the Materials Project"}, "values": {"host_band_gap_eV": 2.63, "stable_charges": [0, -1], "further_charges_may_be_stable": true, "transition_levels": [{"charges": "0/-1", "above_valence_band_eV": 0.95, "below_conduction_band_eV": 1.68}], "formation_energy_with_fermi_level_at_valence_band_top_eV": {"0": 1.96, "-1": 2.92}, "formation_energy_with_fermi_level_in_mid_gap_eV": 1.6, "growth_for_these_energies": {"favours_the_defect": "most", "chemical_potentials_from_elements_at_0_K_eV": {"B": -0.06, "C": -0.6}, "in_equilibrium_with": ["elemental Si", "solid SiB₃ from the Materials Project"]}, "unpaired_electrons": {"0": 1, "-1": 0}, "capture_of_a_carrier": {"charge_before": 0, "captures": "electron", "zero_phonon_line_eV": 1.68, "relaxation_energy_eV": 0.24, "mean_phonon_energy_meV": 90, "huang_rhys_factor": 2.7, "classical_barrier_to_nonradiative_capture_eV": 2.11, "emission_peak_if_radiative_eV": 1.44, "emission_width_at_300_K_eV": 0.36}}, "measured": ["Measured on SiC (phase not stated): defect level above the valence band 0.39 eV (for B, acceptor, electrical).", "Measured on SiC (phase not stated): defect level above the valence band 350 meV (for B, acceptor, activation energy at low doping).", "Measured on SiC (4H, P63mc): defect level above the valence band 0.29 eV (single crystal, for B, acceptor, matched to 4.3 um infrared absorption peak).", "Measured on SiC (4H, P63mc): defect level above the valence band 300 meV (for B, acceptor, shallowest level).", "Measured on SiC (6H, P63mc): defect level above the valence band 700 meV (for B, acceptor)."], "ground_state": {"method": "r²SCAN", "program": "our DFT code", "energy_above_hull_meV_per_atom": 0, "magnetic_order": "none"}, "notes_on_the_results": {"notes": ["Aligned by the mean electrostatic potential, HSE06's valence-band top lies 0.49 eV below r²SCAN's, and its conduction-band bottom 0.02 eV above r²SCAN's, whose gap is 2.12 eV with the supercell's settings. Unless it is said below, a deep level stays put while those edges move, so its depth changes by that edge's shift.", "It isn't clear whether one of its orbitals shifts with a band edge from r²SCAN to HSE06, which leaves its donor level (between 2.32 and 2.63 eV below the conduction-band bottom) unsettled.", "At a charge of −1, it has 4 Si at 1.91 Å, where C had 4 Si at 1.89 Å. At a charge of 0, with one unpaired electron, it has 4 Si at 1.92 to 1.95 Å, where C had 4 Si at 1.89 Å. At a charge of +1, with two unpaired electrons, it has 4 Si at 1.94 to 1.99 Å, where C had 4 Si at 1.89 Å.", "At a charge of 0 the defect can capture an electron from the conduction-band bottom, which frees 1.68 eV. The atoms then move, by 0.6 amu^½ Å in mass-weighted distance, and give 0.24 eV to phonons, so the emission peaks at 1.44 eV. Of that relaxation, 0.09 eV is the correction for the cell's size, mostly for the ions' polarisation beyond it. The motion and its forces are only those within the cell. By the forces that set off that motion, the phonons' mean energy is 90 meV, and so the Huang–Rhys factor is 2.7. That makes the band 0.35 eV wide at half its height in the cold, and 0.36 eV at 300 K. The two states' parabolas cross 2.1 eV up, which is the classical barrier to capture without light. Any error in HSE06's gap passes into these energies. Stiff modes rule the phonons' mean energy, so the Huang–Rhys factor is a lower bound. In our tests in GaN, this method's emission peaks were 0.15 to 0.9 eV too low.", "The energy at a charge of +1 turns on whether one of its orbitals shifts with a band edge from r²SCAN to HSE06, so neither that nor its levels are settled. Whether a charge more positive than 0 is stable isn't known, since that turns on an energy that this method can't give.", "These numbers aren't settled, and are only for information. With the Fermi level at the valence-band top, the formation energy came out at 1.65 eV at a charge of +1. Counted from the valence-band top, the runs put the level (+1/0) at 0.32 eV.", "Another form of this crystal is 1 meV per atom lower, so this one may be unstable to a distortion that this supercell can't hold.", "The remaining notes are on the crystal's structure and ground state.", "Another structure of this formula is level with the crystal within the error of its estimate. The estimate rests on a stored DFT result in VASP's r²SCAN, shifted by a fit to the scale of our DFT code's r²SCAN. Only the shift depends on a structure that a learned potential relaxed."]}, "run_times": {"this_property": ["Our DFT code, r²SCAN single point (10 atoms, 144 k-points): 7 s on 4 vCPUs (AMD EPYC).", "Our DFT code, HSE06 single point with band energies (10 atoms, 144 k-points, bands at 1 k-point): 27 s on 16 vCPUs (AMD EPYC).", "Our DFT code, r²SCAN single point with band energies (10 atoms, 225 k-points, bands at 4 k-points): 5 s on 4 vCPUs (AMD EPYC).", "Our DFT code, r²SCAN DFPT Γ-point phonons, permittivity and Born charges with their ground state (10 atoms, 144 k-points, further k-points of its own for the field's response): 15 s on 16 vCPUs (AMD EPYC).", "pydefect, finite-size charge corrections, 19 runs: 2 to 6 s each on 4 vCPUs, summing to 62 s.", "Its runs, timed or not, include those on the perfect crystal, and any on an element, but not those behind its hull of competing phases."]}}